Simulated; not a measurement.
{"formula": "Sc5FeCu4", "space_group": "P4/mmm", "property": "orbital make-up of the electronic states", "method": {"name": "r²SCAN, with Löwdin's projections of the states", "program": "our DFT code", "known_error": "In our tests on 61 crystals, our DFT code and VASP agreed within 0.05 eV on a centre and 1 point on a share nine times in ten, but another choice of orbitals often changes a share by 10 to 60% of itself, and typically moves a centre by 0.1 eV, or by 0.3 for an early metal's d and 0.7 for a metal's p."}, "notes": ["Our DFT code projects the states on free atoms' orbitals, made orthogonal by Löwdin's method, and our own script averages over energy, so counts and shares are approximate.", "A shell's centre is the mean energy of the middle 80% of its filled states, over all its element's atoms, and its marks are the means around their 10% and 90% points. Its count includes its share of the bonds, so a formally empty shell has one too.", "Energies are from the Fermi level, and states are counted down to −12 eV, or −17 for Sc 3d. A shell may have gaps between its marks, so its centre is a mean and needn't be a level. Weight in a distant band can pull a mark far out, and the centre too.", "Densities of states are of both spins, and are converged to about 5%, except beside narrow peaks and in dips. Those at the Fermi level are averaged over about 0.1 eV, so beside a steep edge they take in its tail.", "The rest of the states lies in shells that aren't named, such as most elements' outer s, or in no orbital, as between the atoms. Most metals' empty p shells aren't projected on, so their neighbours' counts and shares take in part of that weight.", "The d shell of Sc is wide enough to take in part of the neighbours' states, so its weight in the filled states and at the Fermi level can be too high.", "The remaining notes are on the crystal's structure and ground state.", "r²SCAN puts the magnetic metals Cr, Fe and Co too low in energy beside many of their compounds, so one that has been made can seem unstable, most of all where that element is among its competing phases.", "r²SCAN can give a metal moments that are too large, or that the real one lacks, and can choose the wrong order."], "caution": "The crystal's structure or ground state is in some doubt; see the notes after the results.", "structure": {"cell": {"a": 3.218, "c": 16.346}, "sites": [["Sc", "1a", 0, 0, 0], ["Sc", "2g", 0, 0, 0.1993], ["Sc", "2g", 0, 0, 0.401], ["Fe", "1d", 0.5, 0.5, 0.5], ["Cu", "2h", 0.5, 0.5, 0.0996], ["Cu", "2h", 0.5, 0.5, 0.2986]], "relaxed_in": "r²SCAN", "starting_structure": "a calculated one from the Alexandria database"}, "values": {"filled_shells": {"Sc 3d": {"electrons_per_atom": 2.0, "centre_eV": -1.8, "lower_mark_eV": -4.0, "upper_mark_eV": -0.2}, "Fe 3d": {"electrons_per_atom": 6.8, "centre_eV": -2.08, "lower_mark_eV": -3.3, "upper_mark_eV": -0.4}, "Cu 3d": {"electrons_per_atom": 9.7, "centre_eV": -3.35, "lower_mark_eV": -3.8, "upper_mark_eV": -2.8}}, "states_at_the_fermi_level_per_eV_per_atom": 0.82, "mean_states_per_eV_per_atom_in_ranges_from_the_fermi_level": {"−1.5 to 0 eV": 0.72, "−0.3 to 0 eV": 0.9, "0 to 0.3 eV": 0.77, "0 to 1.5 eV": 0.82}, "shares_at_the_fermi_level_percent": {"Sc 3d": 49, "Fe 3d": 19, "Cu 3d": 5, "the rest": 27}, "states_at_the_fermi_level_per_eV_per_atom_of_its_element": {"Sc 3d": 0.79, "Fe 3d": 1.57, "Cu 3d": 0.11}}, "ground_state": {"method": "r²SCAN", "program": "our DFT code", "energy_above_hull_meV_per_atom": 49, "magnetic_order": "ferromagnetic", "kind_of_order_is_decided_in_this_method": false}, "notes_on_the_results": {"notes": ["Within 1.5 eV of the Fermi level the density of states, per eV and atom and averaged over about 0.1 eV, is highest (1.52) at +0.70 eV. It stays above half of that from +0.28 to +0.88 eV. Within 1.5 eV of the Fermi level it is lowest (0.36) at +1.10 eV.", "The remaining notes are on the crystal's structure and ground state.", "The magnetic order is undecided, since the lowest states are too close to rank with confidence."]}, "run_times": {"this_property": ["Our DFT code, r²SCAN single point with density of states, 2 runs (10 atoms, 1,600-point k-mesh for the density of states, spin-polarised): 55 s (363 k-points) and 99 s (1,156 k-points) on 16 vCPUs (AMD EPYC)."]}}